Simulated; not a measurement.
{"formula": "CsIn2PuI6", "space_group": "P1", "property": "Bader charges", "method": {"name": "r²SCAN+U (U = 1 eV on Pu), with Bader's analysis of the density", "program": "our DFT code", "known_error": "In our tests on over 100 crystals, our DFT code's and VASP's mean charges of an element differed by 0.01 e in the median, and by about 0.3 e at most, in perchlorates, where our DFT code's match a calculation with all the electrons."}, "notes": ["A Bader charge is not an oxidation state: in a salt it's usually smaller, and in an alloy it also counts how the atoms share the space.", "Our own script averages the atoms' charges, and gives any maximum of the density on a bond between two like atoms of a non-metal or metalloid to those atoms.", "The values leave out spin–orbit coupling.", "The remaining notes are on the crystal's structure and ground state.", "An order of f orbitals can distort a crystal far more here than it really does.", "r²SCAN+U can choose the wrong magnetic order, or give one to a crystal that really has none."], "caution": "The crystal's structure or ground state is in some doubt; see the notes after the results.", "values": {"mean_charges_e": {"Cs": 0.85, "In": 0.66, "Pu": 1.8, "I": -0.66}, "mean_basin_volumes_Å3": {"Cs": 42.4, "In": 33.9, "Pu": 23.5, "I": 55.6}}, "structure": {"cell": {"a": 8.353, "b": 8.803, "c": 9.076, "alpha": 63.52, "beta": 63.89, "gamma": 62.49}, "sites": [["Cs", "1a", 0, 0, 0], ["In", "1a", 0.1848, 0.1827, 0.4234], ["In", "1a", 0.6944, 0.7033, 0.8713], ["Pu", "1a", 0.5036, 0.5211, 0.445], ["I", "1a", 0.1465, 0.7343, 0.6751], ["I", "1a", 0.3253, 0.5411, 0.1917], ["I", "1a", 0.4306, 0.1581, 0.6612], ["I", "1a", 0.537, 0.8989, 0.1938], ["I", "1a", 0.7595, 0.4268, 0.6628], ["I", "1a", 0.8861, 0.3677, 0.1797]], "relaxed_in": "r²SCAN+U (U = 1 eV on Pu)", "starting_structure": "a calculated one from the Alexandria database"}, "ground_state": {"method": "r²SCAN+U", "program": "our DFT code", "energy_above_hull_meV_per_atom": 35, "magnetic_order": "ferromagnetic", "kind_of_order_is_decided_in_this_method": false}, "notes_on_the_results": {"notes": ["The basins leave out 8% of the cell, where the density is under 0.001 electrons per bohr³.", "The remaining notes are on the crystal's structure and ground state.", "The crystal's relaxation began in space group R3 with 10 atoms in the primitive cell, and didn't keep that symmetry.", "The ground state's moments on plutonium are the spins alone, without the orbital moments that spin–orbit coupling brings. The real moments on plutonium, and their order, may be quite different, or they may vanish.", "The magnetic order is undecided, since the lowest states are too close to rank with confidence. The spins lie 8.4 Å or more apart and hardly couple, so they would be paramagnetic at all but the lowest temperatures."]}, "run_times": {"this_property": ["Our DFT code, r²SCAN+U single point with Bader charges (10 atoms, 80 k-points, spin-polarised): 3.2 min on 16 vCPUs (Intel Xeon)."]}}